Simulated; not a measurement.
{"film": "amorphous In–Ga–Zn oxide (In:Ga:Zn = 5:1:6)", "defect": "an oxygen vacancy", "method": "Plane-wave PAW DFT in VASP 6.6.1, with the potentials In_d, Ga_d_GW, Zn, O and H, at 450 eV, in a periodic amorphous cell of about 72 metal atoms, made self-consistent at the one k-point (¼, ¼, ¼). Each run begins with a rough one in PBEsol, which in a charged cell gives a BRMIX warning, as it starts from neutral atoms. Every run is a single point at a structure that r²SCAN relaxed in our DFT code, in a cell that a learned potential had quenched. A defect's structure is a minimum from a search about one site. It needn't be the lowest there, nor its charge the stable one. The cell has one defect for about 100 O, and a uniform background cancels any charge. Its O are matched to the perfect film's by the least movement, which also names any vacant site, and a distance from the defect is from the nearest of that site and its H. r²SCAN and LAK are meta-GGAs, and HSE06 is a screened hybrid. A shift is a core electron's binding energy, as XPS sees it, less its element's mean in the perfect cell. An initial-state shift has no hole, and is that of the depth of r²SCAN's 1s level, for the metals too. A shift with the hole comes from the cost in total energy of taking an electron from one atom's O 1s, In 3d, Ga 2p or Zn 2p shell and out of the cell, while the valence electrons relax, without spin, and the atoms and the other core electrons are held. That cost less the 1s level's depth is set against its mean over eight O, or two atoms of that metal, drawn at random from the perfect cell, and the difference is added to the initial-state shift. A defect's cell is aligned with the perfect one on the levels of the half of the atoms that lie furthest from the defect. The atoms described are any hydroxyl's O, the nearest metal to any H on metal and, where electrons are trapped, the nearby metal or pair of metals whose spheres gain most s electrons in r²SCAN. Beside an H, those must also match the metals that hold the electrons in our DFT code. If that leaves no O or no metal, the most changed one is added, which is that within 4 Å whose 1s level the defect moves most, up or down. In, Ga and Zn count as bonded to O within 2.65, 2.35 and 2.5 Å, and to H within 2.45, 2.2 and 2.25, and H to O within 1.3.", "film's_making": "The film is modelled by 7 cubic, periodic and stoichiometric cells of 162 atoms, with no surface and no hydrogen of their own. A learned potential cooled each from a melt, at 10 K/ps from 1,900 to 700 K, at no pressure. 1 more of this film's cells was dropped for beginning to crystallise. r²SCAN relaxed the cells to zero pressure, though a cube keeps a shear stress of about 1 GPa, and aged them: it put a vacancy (neutral, and +2) or a proton at each O, or a hydride beside each metal atom, relaxed, undid that and relaxed again, and kept any form that was over 0.04 eV lower with no O–O or metal–metal bond. A wider search can still find lower ones. A sputtered or ALD film isn't made so, and its structure may differ.", "known_errors": "An initial-state shift can have the wrong sign beside a defect: in our first 450 or so defects, r²SCAN's hole added 0.4 to 1.0 eV at a hydroxyl, and took 0.3 to 1.0 eV from a metal with trapped electrons, 0.2 ± 0.1 from a hydride's metal and 0.1 ± 0.2 from an O beside a vacancy. Beside a charged defect that was alone, with no free carriers, the shifts would be roughly 0.2 eV higher for each positive charge and lower for each negative one, which can be 100% of them, and that isn't added. The few drawn atoms leave the zero of the shifts with a hole unsure by about 0.04 eV, or 8% of a shift of 0.5 eV. In five defects' cells, a cutoff of 600 eV or four k-points moved r²SCAN's shifts by at most 0.01 eV, or 2% of their mean size. Between gases, such shifts were within about 5% of those of PySCF with all electrons, though each metal had only two or three gases. No larger cell was tried, and no second code has repeated a film.", "lab_check": "Against hydroxyls' measured O 1s shifts in eight crystalline hydroxides and oxyhydroxides, r²SCAN's were 14% (0.16 eV) off on average, mostly too small, which passes our bar of 25%. LAK's and HSE06's were 12% off. In amorphous InGaZnO₄, ZnGa₂O₄ and ZnAl₂O₄, seven separations of O 1s from a metal's line, less the same in that metal's own oxide, were 92% (0.23 eV) off in r²SCAN, which misses that bar, though the sources themselves scatter by 0.1 to 0.3 eV. The shifts of metal–metal bonds in GaSe and InSe had the right sign and were 33% too small, but are too few for a test. No shift at a vacancy or a hydride was checked.", "series": "XPS shifts: oxygen vacancies in amorphous In–Ga–Zn oxide (In:Ga:Zn = 5:1:6)", "cell": {"name": "cell 4, site 115", "atoms_with_no_defect": "In30 Ga6 Zn36 O90", "side_Å": 12.75, "film's_density_g/cm³": 6.14}, "charge": "+2", "metals_about_the_vacant_site_in_the_perfect_film": "InGaZn2", "atoms_within_4_Å_of_the_defect_or_described_below,_by_their_numbers_in_this_cell,_xyz_in_Å": "the vacant site: 0.00 0.00 0.00; Zn 65: -1.36 1.44 0.45; Ga 32: 1.92 0.63 0.37; O 79: 0.57 1.92 0.77; In 0: -0.60 -0.49 -2.15; O 123: 2.13 -1.17 0.50; O 141: -2.23 -0.07 1.35; O 72: -0.59 -2.40 -1.19; Zn 55: 0.90 -2.63 0.04; Zn 67: -1.01 -1.06 2.58; O 91: -0.51 -2.59 1.54; O 98: 2.57 1.33 -1.15; O 151: -2.58 -0.38 -1.79; O 157: 0.51 -0.05 3.24; O 111: -0.27 1.45 -2.96; O 148: -2.04 2.47 -1.09; Zn 66: -3.47 -0.86 -0.11; O 101: 2.85 1.00 1.94; O 135: 0.91 -1.25 -3.32; In 12: 1.12 1.88 2.98; Zn 53: 1.70 1.80 -2.89; O 84: -2.01 2.70 1.90", "atoms": [{"line": "O 1s of atom 79", "is": "the most changed O within 4 Å", "neighbours_(and_how_many_O_each_metal_has)": "Ga at 1.91 Å (4 O), Zn at 2.01 Å (4 O), In at 2.26 Å (5 O), In at 2.28 Å (5 O)", "from_the_defect_Å": 2.14, "in_the_perfect_film": "In at 2.08 Å (5 O), Ga at 2.09 Å (5 O), In at 2.12 Å (5 O), Zn at 2.14 Å (5 O)", "moved_from_there_Å": 0.44, "initial-state_shift_in_r²SCAN_eV": 1.33, "of_which_the_change_from_the_perfect_film_eV": 1.24, "shift_with_the_hole_eV": {"r²SCAN": 1.28, "LAK": 1.35, "HSE06": 1.37}}, {"line": "In 3d of atom 0", "is": "the most changed metal within 4 Å", "neighbours": "O at 2.02, 2.05, 2.13 and 2.13 Å; nearest metal Zn at 3.04 Å", "from_the_defect_Å": 2.29, "in_the_perfect_film": "O at 2.04, 2.09, 2.09, 2.18 and 2.20 Å; nearest metal Zn at 3.16 Å", "moved_from_there_Å": 0.21, "initial-state_shift_in_r²SCAN_eV": 0.61, "of_which_the_change_from_the_perfect_film_eV": 0.97, "shift_with_the_hole_eV": {"r²SCAN": 0.46, "LAK": 0.46, "HSE06": 0.58}}], "other_atoms_within_4_Å": {"columns": "the atom (and its neighbours), its distance from the defect in Å, its initial-state shift in r²SCAN, and the change in that from the perfect film, in eV", "rows": ["Zn 65 (4 O, was 5 O) 2.03 0.83 0.82", "Ga 32 (4 O, was 5 O) 2.05 0.49 0.69", "O 123 (In2GaZn) 2.49 0.68 0.62", "O 141 (Zn4) 2.61 0.61 0.78", "O 72 (In2Zn2) 2.74 0.19 0.53", "Zn 55 (4 O) 2.78 0.20 0.07", "Zn 67 (4 O) 2.96 0.17 0.31", "O 91 (InZn3) 3.06 0.02 0.04", "O 98 (InGaZn) 3.11 0.17 0.37", "O 151 (In2Zn) 3.16 -0.32 0.36", "O 157 (In2Zn) 3.28 -0.10 0.07", "O 111 (InZn3) 3.30 0.31 0.47", "O 148 (InZn3) 3.38 0.22 0.18", "Zn 66 (4 O) 3.58 -0.03 0.28", "O 101 (In3Ga) 3.59 0.30 0.21", "O 135 (In2Zn) 3.66 0.10 0.19", "In 12 (5 O) 3.69 0.39 0.41", "Zn 53 (4 O) 3.81 0.07 0.19", "O 84 (GaZn3) 3.87 0.43 0.15"]}, "initial-state_shifts_in_r²SCAN_of_the_cell's_89_O": {"mean_change_from_the_perfect_film_of_the_13_within_4_Å_eV": 0.4, "greatest_eV": {"here": 1.33, "at_the_same_sites_in_the_perfect_film": 1.01}, "number_over_+0.8_eV": {"here": 2, "at_the_same_sites_in_the_perfect_film": 1}}, "rough_addition_to_the_shifts_beside_the_defect_if_it_were_alone,_with_no_background_or_free_carriers,_as_a_point_charge_in_the_film's_calculated_static_permittivity_eV": 0.39, "mean_seconds_for_one_hole_on_16_vCPUs,_with_the_last_two_starting_from_r²SCAN's_orbitals": {"the start in PBEsol": 202, "r²SCAN": 358, "LAK": 547, "HSE06": 2546}, "run_times": ["r²SCAN ground state, with core levels and field gradients, in VASP, 2 runs (161 to 162 atoms): 537 to 558 s each on 16 vCPUs (AMD EPYC, Intel Xeon).", "single points with a core hole in r²SCAN, then LAK, then HSE06, in VASP, 2 runs (161 atoms): 3,518 to 3,792 s each on 16 vCPUs (AMD EPYC).", "LAK ground state, with core levels and field gradients, in VASP (161 atoms): 675 s on 16 vCPUs (AMD EPYC).", "HSE06 ground state, with core levels and field gradients, in VASP (161 atoms): 3,122 s on 16 vCPUs (AMD EPYC)."]}